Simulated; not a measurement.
{"formula": "K2AgCdCl5", "space_group": "Cmc2_1", "property": "refractive index and optical absorption", "method": {"name": "r²SCAN+rVV10 by independent particles, moved to HSE06's gap, without excitons, local fields, phonons or spin–orbit coupling", "program": "dft", "known_error": "In our tests on 54 crystals with direct gaps over 1.2 eV, it missed the refractive index measured below the gap by 3% on average, while Abbe numbers were about a quarter too high, and absorption near the edge was often only half the measured."}, "notes": ["The onsets share the error of HSE06's gap. In our tests on 80 compounds of Cu or Ag, HSE06 missed the measured gap by 0.35 eV on average, and was usually too narrow.", "The remaining notes are on the crystal's structure and ground state.", "r²SCAN+rVV10 puts Cu's and Ag's filled d levels too high, so such a compound's gap is typically 1 to 2 eV too narrow, and can close."], "caution": "Some of these results are doubtful; see the notes after them.", "values": {"refractive_index_at_long_wavelengths": 1.76, "electronic_permittivity": 3.08, "refractive_index_at_589_nm": 1.79, "refractive_index_at_589_nm_by_polarisation": {"along a": 1.78, "along b": 1.8, "along c": 1.78}, "birefringence_at_long_wavelengths": 0.019, "birefringence_at_589_nm": 0.023, "abbe_number": 36, "onset_of_direct_absorption_at_1_per_μm_eV": 4.18, "onset_above_band_gap_eV": 0.52, "onset_of_direct_absorption_at_10_per_μm_eV": 5.4, "direct_absorption_at_589_nm_per_μm": 0, "efficiency_of_an_ideal_solar_cell_0.5_μm_thick_by_direct_absorption_percent": 0.2}, "structure": {"cell": {"a": 4.038, "b": 17.599, "c": 12.905}, "sites": [["K", "4a", 0, 0.1064, 0], ["K", "4a", 0, 0.1342, 0.3829], ["Ag", "4a", 0, 0.4773, 0.2313], ["Cd", "4a", 0, 0.2116, 0.6722], ["Cl", "4a", 0, 0.0665, 0.6283], ["Cl", "4a", 0, 0.2792, 0.0336], ["Cl", "4a", 0, 0.3061, 0.3074], ["Cl", "4a", 0, 0.3584, 0.6878], ["Cl", "4a", 0, 0.4932, 0.9176]], "relaxed_in": "r²SCAN+rVV10", "starting_structure": "a calculated one from the Alexandria database"}, "ground_state": {"method": "r²SCAN+rVV10", "program": "dft", "energy_above_hull_meV_per_atom": 18, "magnetic_order": "none"}, "notes_on_the_results": {"notes": ["Every transition is moved up by 0.99 eV, which makes the least direct gap 3.67 eV, as in HSE06. That is also its band gap.", "The transition across r²SCAN+rVV10's least direct gap, at Γ, is weak: its Kane energy 2|p|²/m is 0.27 eV, as a mean over polarisations (0.82 along a, 0.00 along b and 0.00 along c). The first transition at that point whose mean Kane energy is 1 eV or more lies 1.71 eV higher.", "Direct absorption that is under 1 per μm, but can still matter in a thick piece, begins at the least direct gap of 3.67 eV.", "Some polarisation reaches 1 per μm at 3.77 eV, and at 4.53 eV all of them do, a spread of 0.76 eV. By axis, it is first reached at 3.77 eV along a, 4.53 eV along b and 4.10 eV along c.", "Up to 11 eV, the mean ε₂, smoothed by 0.1 eV, has peaks of 4.1 at 8.5 eV and 3.9 at 9.7 eV.", "Spin–orbit coupling, which is left out, narrows the band gap by 0.06 eV, and may move the onsets by as much.", "The remaining notes are on the crystal's structure and ground state.", "The crystal's relaxation moved far from the starting structure."]}, "run_times": {"this_property": ["HSE06 single point with band energies (18 atoms, 24 k-points, bands at 2 k-points): 65 s on 16 vCPUs (Intel Xeon).", "r²SCAN+rVV10 single point with independent-particle optics (18 atoms, 81 k-points, 176 bands, k·p interpolation between the k-points): 53 s on 16 vCPUs (Intel Xeon).", "r²SCAN+rVV10 single point with independent-particle optics (18 atoms, 81 k-points, 1 k-point for the optics, 37 empty bands): 46 s on 16 vCPUs (Intel Xeon).", "Together these used 44 vCPU-minutes."]}}